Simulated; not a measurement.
{"formula": "Cs2TiCl2F4", "space_group": "C2/m", "property": "orbital make-up of the electronic states", "method": {"name": "r²SCAN+rVV10, with Löwdin's projections of the states", "program": "our DFT code", "known_error": "In our tests on 61 crystals, our DFT code and VASP agreed within 0.05 eV on a centre and 1 point on a share nine times in ten, but another choice of orbitals often changes a share by 10 to 60% of itself, and typically moves a centre by 0.1 eV, or by 0.3 for an early metal's d and 0.7 for a metal's p."}, "notes": ["Our DFT code projects the states on free atoms' orbitals, made orthogonal by Löwdin's method, and our own script averages over energy, so counts and shares are approximate.", "A shell's centre is the mean energy of the middle 80% of its filled states, over all its element's atoms, and its marks are the means around their 10% and 90% points. Its count includes its share of the bonds, so a formally empty shell has one too.", "What a shell has below the lowest energy that is counted, as in the 2s bands of N, O and F, is left out, so its count can be short.", "Energies are from the valence-band top, and states are counted down to −12 eV, or −17 for Cs 5p. A shell may have gaps between its marks, so its centre is a mean and needn't be a level. Weight in a distant band can pull a mark far out, and the centre too.", "The shares of the highest filled and the lowest empty state are means over any states that are degenerate with them. Those within 0.3 eV can differ, since a flatter band nearby can outweigh that state.", "The rest of the states lies in shells that aren't named, such as most elements' outer s, or in no orbital, as between the atoms. Most metals' empty p shells aren't projected on, so their neighbours' counts and shares take in part of that weight.", "The empty d shell of Cs isn't projected on, so the other atoms' shares take in part of that weight.", "These states are calculated without spin–orbit coupling, which would split Cs 5p.", "The remaining notes are on the crystal's structure and ground state.", "The gap of a halide in r²SCAN+rVV10 is typically 25 to 35% too narrow, by our tests."], "structure": {"cell": {"a": 10.789, "b": 6.77, "c": 5.603, "beta": 87.58}, "sites": [["Cs", "4i", 0.3501, 0, 0.7565], ["Ti", "2a", 0, 0, 0], ["Cl", "4i", 0.1594, 0, 0.2813], ["F", "8j", 0.0846, 0.1977, 0.83]], "relaxed_in": "r²SCAN+rVV10", "starting_structure": "a calculated one from the Alexandria database"}, "values": {"filled_shells": {"Cs 5p": {"electrons_per_atom": 6.0, "centre_eV": -5.47, "lower_mark_eV": -5.7, "upper_mark_eV": -4.5}, "Ti 3d": {"electrons_per_atom": 1.9, "centre_eV": -3.2, "lower_mark_eV": -4.2, "upper_mark_eV": -1.8}, "Cl 3p": {"electrons_per_atom": 5.6, "centre_eV": -0.6, "lower_mark_eV": -2.4, "upper_mark_eV": -0.1}, "F 2p": {"electrons_per_atom": 5.6, "centre_eV": -2.67, "lower_mark_eV": -3.9, "upper_mark_eV": -1.6}}, "shares_within_0.3_eV_of_the_valence_band_top_percent": {"Cl 3p": 87, "F 2p": 9, "Ti 3d": 1, "the rest": 3}, "shares_within_0.3_eV_of_the_conduction_band_bottom_percent": {"Ti 3d": 82, "F 2p": 10, "Cl 3p": 5, "the rest": 3}, "shares_of_the_highest_filled_state_percent": {"Cl 3p": 84, "F 2p": 11, "Ti 3d": 1, "the rest": 3}, "shares_of_the_lowest_empty_state_percent": {"Ti 3d": 82, "F 2p": 10, "Cl 3p": 5, "the rest": 4}}, "ground_state": {"method": "r²SCAN+rVV10", "program": "our DFT code", "energy_above_hull_meV_per_atom": 42, "magnetic_order": "none"}, "notes_on_the_results": {"notes": ["The highest energy at which Cs 5p holds most of the states is −5.19 eV, and the next band begins 1.05 eV above that."]}, "run_times": {"this_property": ["Our DFT code, r²SCAN+rVV10 single point with density of states (9 atoms, 5×5×5 k-mesh, 10×10×10 k-mesh for the density of states): 23 s on 16 vCPUs (Intel Xeon)."]}}